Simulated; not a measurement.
{"formula": "TmAu2", "space_group": "I4/mmm", "property": "Bader charges", "method": {"name": "r²SCAN, with Bader's analysis of the density", "program": "our DFT code", "known_error": "In our tests on ten compounds of lanthanides with 4f in the core, our DFT code's charge on the lanthanide was 0.03 to 0.08 e higher than VASP's, and no other element's differed by more."}, "notes": ["A Bader charge is not an oxidation state: in a salt it's usually smaller, and in an alloy it also counts how the atoms share the space.", "Our own script averages the atoms' charges, and gives any maximum of the density on a bond between two like atoms of a non-metal or metalloid to those atoms.", "Electrons between the atoms, as in an electride, count as an atom's unless the density has a maximum there.", "The values leave out spin–orbit coupling.", "The remaining notes are on the crystal's structure and ground state.", "Tm is calculated as trivalent, with its 4f electrons held in the core, so their moment and levels are left out. Its PAW file is pslibrary's, regenerated with an added f projector that was set by agreement with VASP.", "The ground state's values with spin–orbit coupling are our DFT code's without it, plus the changes that VASP finds in r²SCAN, since our DFT code can't add it with our PAW files that hold 4f electrons in the core."], "structure": {"cell": {"a": 3.67, "c": 8.91}, "sites": [["Tm", "2a", 0, 0, 0], ["Au", "4e", 0, 0, 0.3356]], "relaxed_in": "r²SCAN", "starting_structure": "a measured one from the Crystallography Open Database"}, "values": {"mean_charges_e": {"Tm": 1.75, "Au": -0.87}, "mean_basin_volumes_Å3": {"Tm": 14.0, "Au": 23.0}}, "ground_state": {"method": "r²SCAN", "program": "our DFT code", "energy_above_hull_meV_per_atom": 0, "magnetic_order_without_4f_moments": "none"}, "run_times": {"this_property": ["Our DFT code, r²SCAN single point with Bader charges (3 atoms, 3,888 k-points): 15 s on 4 vCPUs (AMD EPYC)."]}}